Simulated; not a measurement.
{"formula": "Ca3Sc2TaN6", "space_group": "C2/m", "property": "orbital make-up of the electronic states", "method": {"name": "r²SCAN, with Löwdin's projections of the states", "program": "our DFT code", "known_error": "In our tests on 61 crystals, our DFT code and VASP agreed within 0.05 eV on a centre and 1 point on a share nine times in ten, but another choice of orbitals often changes a share by 10 to 60% of itself, and typically moves a centre by 0.1 eV, or by 0.3 for an early metal's d and 0.7 for a metal's p."}, "notes": ["Our DFT code projects the states on free atoms' orbitals, made orthogonal by Löwdin's method, and our own script averages over energy, so counts and shares are approximate.", "A shell's centre is the mean energy of the middle 80% of its filled states, over all its element's atoms, and its marks are the means around their 10% and 90% points. Its count includes its share of the bonds, so a formally empty shell has one too.", "What a shell has below the lowest energy that is counted, as in the 2s bands of N, O and F, is left out, so its count can be short.", "Energies are from the Fermi level, and states are counted down to −12 eV. A shell may have gaps between its marks, so its centre is a mean and needn't be a level. Weight in a distant band can pull a mark far out, and the centre too.", "Densities of states are of both spins, and are converged to about 5%, except beside narrow peaks and in dips. Those at the Fermi level are averaged over about 0.1 eV, so beside a steep edge they take in its tail.", "The rest of the states lies in shells that aren't named, such as most elements' outer s, or in no orbital, as between the atoms. Most metals' empty p shells aren't projected on, so their neighbours' counts and shares take in part of that weight.", "The empty d shell of Ca is projected on for the shares, and not for the counts.", "The d shells of Ca and Sc are wide enough to take in part of the neighbours' states, so their weight in the filled states and at the Fermi level can be too high.", "These states are calculated without spin–orbit coupling, which would split Ta 5d."], "structure": {"cell": {"a": 5.628, "b": 9.75, "c": 5.84, "beta": 108.78}, "sites": [["Ca", "2a", 0, 0, 0], ["Ca", "4g", 0, 0.3321, 0], ["Sc", "4h", 0, 0.1664, 0.5], ["Ta", "2d", 0, 0.5, 0.5], ["N", "4i", 0.254, 0, 0.7126], ["N", "8j", 0.2297, 0.3414, 0.7133]], "relaxed_in": "r²SCAN", "starting_structure": "a calculated one from the Alexandria database"}, "values": {"filled_shells": {"Sc 3d": {"electrons_per_atom": 1.4, "centre_eV": -1.79, "lower_mark_eV": -3.4, "upper_mark_eV": -0.7}, "Ta 5d": {"electrons_per_atom": 2.7, "centre_eV": -2.8, "lower_mark_eV": -3.6, "upper_mark_eV": -1.8}, "N 2p": {"electrons_per_atom": 4.4, "centre_eV": -1.68, "lower_mark_eV": -3.3, "upper_mark_eV": -0.4}}, "states_at_the_fermi_level_per_eV_per_atom": 0.39, "mean_states_per_eV_per_atom_in_ranges_from_the_fermi_level": {"−1.5 to 0 eV": 0.89, "−0.3 to 0 eV": 0.65, "0 to 0.3 eV": 0.23, "0 to 1.5 eV": 0.056}, "shares_at_the_fermi_level_percent": {"N 2p": 85, "Ca 3d": 8, "Sc 3d": 3, "Ta 5d": 1, "the rest": 3}, "states_at_the_fermi_level_per_eV_per_atom_of_its_element": {"Ca 3d": 0.12, "Sc 3d": 0.068, "Ta 5d": 0.051, "N 2p": 0.66}}, "ground_state": {"method": "r²SCAN", "program": "our DFT code", "energy_above_hull_meV_per_atom": 70, "magnetic_order": "none"}, "notes_on_the_results": {"notes": ["Within 1.5 eV of the Fermi level the density of states, per eV and atom and averaged over about 0.1 eV, is highest (1.44) at −1.25 eV. It stays above half of that from −1.43 to −0.18 eV. Within 1.5 eV of the Fermi level it is lowest (0.000) at +1.20 eV.", "The remaining notes are on the crystal's structure and ground state.", "The ground state's Fermi level lies about 0.6 eV below a gap of about 1.1 eV, with 1 hole between them for every 12 atoms."]}, "run_times": {"this_property": ["Our DFT code, r²SCAN single point with density of states, 2 runs (12 atoms, 448 k-points, 2,352-point k-mesh for the density of states): 40 to 41 s each on 16 vCPUs (AMD EPYC).", "Of these, the runs added for the analysis of the shells (methods run: r²SCAN) used 11 vCPU-minutes.", "Of these, the runs added for the analysis of the Fermi level (methods run: r²SCAN) used 11 vCPU-minutes.", "A calculation may also rest on runs that weren't added for it."]}}